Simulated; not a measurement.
{"kind": "the pinning of a ferroelectric domain wall by a point defect", "material": "ZrO₂", "phase": "the polar orthorhombic phase (Pca2₁), with its long axis a, its polar and spacer layers of oxygen stacked along b, and its polar axis c. Its non-polar parent is taken as the cubic fluorite", "condition": "on its own relaxed lattice", "wall": "180° wall on (010), with the tetragonal pattern reversed and the polar layers in register, which is locally Pbca", "domains": "B is A under the operation (a,b,−c) about a cation's site of the cubic fluorite. The tetragonal pattern is the oxygen columns' alternating shift along a.", "route": "As the wall moves, the threefold oxygens pass through the cations' plane, into the next tetrahedron along c. A layer that is half switched shears towards the monoclinic phase, and isn't counted as a form of this wall.", "defect": "Nb in place of Zr, with a charge of +1", "site": "at (0, 0, 0) of the non-polar parent's cell", "method": "Plane-wave PAW DFT at 0 K, with no applied field and no zero-point energy, in our DFT code, whose builds are named with the runs below. The main method is r²SCAN+rVV10, on whose forces the structures were relaxed. The periodic cell has 168 sites and two walls, and is 35 Å long. Its vectors are held at the clean cell's, midway through a step. The defect repeats every 7.3 Å along the wall, one to 54 Å², and every energy is for that area. A uniform background balances its charge, with no correction. Its images make a charged sheet, whose field can attract a wall that is more polarisable than a domain. One wall was put at 4 places, 5.1 Å apart. At each, the defect began on its own site, wherever the switching had carried that, and its diffusion wasn't searched. Deep in a domain the defect lies 11.4 Å or more from either wall. Each time DFT relaxed it, the learned potential PET-MAD then relaxed 11 shaken copies, and DFT tried the lowest other forms that it found, and those from the wall's other places, if any. PET-MAD also relaxed up to 8 starts each time with one nearby oxygen moved by about 1 Å. DFT tried up to three low forms from those, and any like forms from the other places, short of a hop, which lowered none of the structures. A wall's stated distance leaves out any slide or lean of under a fifth of a step. At its lowest place, the host's moves and any empty site count from a clean cell whose wall lies only about there, which can shift them by 0.1 Å or more. A climbing elastic band joins each place to the next. It began on the clean wall's path, and on another too where PET-MAD found a lower one from other orders of the moving rows. The values in r²SCAN, PBEsol, LDA and HSE06 are single points on the main method's structures, stretched to each one's own lattice, which tend to agree better than separate relaxations would. Our DFT code's energies are on a shifted 2×2×1 k-mesh, at a cutoff of 540 eV (510 in HSE06). Its search for lower electronic states was on for each of those points, which were closed shells, without spin.", "numerical_checks": "For 55 cases in AlN, GaN and ZnO, a cell of 1.5 or 2 times the area, with longer columns, changed 54 bindings by 0.012 eV on average (7% of their mean size, and 0.15 eV at most, though some under 0.04 eV rose by half or more), and one by 0.22 eV, or 46% (GaN's N vacancy with a charge of +3, which took another form in the wider cell). But the barrier through the defect, less the clean wall's, fell in 46 of the 47 that have one, on average by about 100% of its mean size, and in nine enough to change its sign. For three defects in PbTiO₃, at 2.25 times the area, those two changes were 27% and 87%. For six at HfO₂'s Pbca wall, at twice the area, they were 7% and 104%, and for a charged vacancy the second changed sign. At another of HfO₂'s (010) walls three bindings fell by 8 to 38%, most for a charged vacancy that had held the wall partway through a step. So barriers, and such bindings, hold only for the cell that is named. Other walls of fluorites, and the niobates, hadn't been compared so. In 16 cases VASP's bindings on the same structures differed by 4% on average. Three times as many shaken copies changed none of 15 defects in AlN, HfO₂ and PbTiO₃ by over 1 meV, but shakes can miss a lower form altogether. Only fluorites can have had such starts, and the method says if they did. ", "series": ["The 180° wall on (010), with the tetragonal pattern reversed and the polar layers in register, which is locally Pbca, moving so that the threefold oxygens pass through the cations' plane, into the next tetrahedron along c, in ZrO₂, on its own relaxed lattice, with a defect at (0, 0, 0) of the non-polar parent's cell, in a supercell of 168 sites, changing the defect", "The 180° wall on (010), with the tetragonal pattern reversed and the polar layers in register, which is locally Pbca, moving so that the threefold oxygens pass through the cations' plane, into the next tetrahedron along c, with Nb in place of a cation, with a charge of +1, at (0, 0, 0) of the non-polar parent's cell, in a supercell of 168 sites, changing the crystal"], "lab_check": "No measured wall energy, barrier or binding energy was found for HfO₂ or ZrO₂, so these values are unchecked. Of the first twelve 180° walls calculated in Hf₀.₅Zr₀.₅O₂, the main method's lowest is the one that is locally Pbca, which is the one that has been imaged (PMC8814215). That is a weak test, since earlier calculations agree. A preprint's line scans find more La at two of HfO₂'s walls than in the domains (arXiv:2603.15041), and our mark, set beforehand, was that La paired with a vacancy binds by over 0.05 eV at more than half of the walls. It does so at four of the six that were calculated, one of them by only 0.07 eV, and the other two give no binding, since the vacancy hops. That too is weak, as it tests only a sign, and our rule for telling a hop was settled after those runs.", "frame": "The wall lies in the xy plane, with the domain A above it and B below, and a step moves it upwards, so that B grows. From the non-polar parent, A's cations are shifted against its anions towards +x, and B's towards −x, and at a 90° wall both towards +z as well. A row is a line of atoms along x.", "meanings": "The binding energy is how far the lowest of the wall's places lies below the defect deep in the domain that it prefers. It's about zero or negative for a defect that repels the wall. The highest climb is the largest rise from any place to a later one as the wall passes, where steps beyond those calculated are taken to have the clean barrier.", "binding_energy_eV": {"r²SCAN+rVV10": -0.006, "r²SCAN": -0.007, "PBEsol": -0.005, "LDA": -0.004, "HSE06": -0.008}, "energy_deep_in_B_less_that_deep_in_A_eV": {"r²SCAN+rVV10": 0.001, "r²SCAN": 0.001, "PBEsol": 0.0, "LDA": -0.001, "HSE06": 0.001}, "clean_wall's_barrier_eV": {"r²SCAN+rVV10": 0.656, "r²SCAN": 0.688, "PBEsol": 0.65, "LDA": 0.69, "HSE06": 0.768}, "barrier_of_the_step_through_the_defect_upwards_and_downwards_eV": {"r²SCAN+rVV10": [0.699, 0.706], "r²SCAN": [0.724, 0.718], "PBEsol": [0.699, 0.707], "LDA": [0.753, 0.773], "HSE06": [0.806, 0.79]}, "highest_climb_to_pass_the_defect_upwards_and_downwards_eV": {"r²SCAN+rVV10": [0.757, 0.756], "r²SCAN": [0.804, 0.803], "PBEsol": [0.749, 0.749], "LDA": [0.787, 0.788], "HSE06": [0.895, 0.894]}, "agreement": "Every method puts the defect's binding energy to the wall within 0.02 of zero. The methods agree on the sign of the barrier of the step through the defect, as the mean of its two directions, less the clean wall's, and span 59% of the largest value. The methods agree on the sign of the highest climb to pass the defect, in the harder direction, less the clean wall's barrier, and span 22% of the largest value.", "as_the_wall_passes": {"states": ["defect deep in A", "wall 8.8 Å below the defect", "top of band 1", "wall 3.8 Å below the defect", "top of band 2", "wall 1.2 Å above the defect", "top of band 3", "wall 6.3 Å above the defect", "defect deep in B"], "energies_eV": {"r²SCAN+rVV10": [0.0, 0.006, 0.756, 0.044, 0.744, 0.038, 0.757, 0.009, 0.001], "r²SCAN": [0.0, 0.007, 0.795, 0.049, 0.772, 0.054, 0.804, 0.012, 0.001], "PBEsol": [0.0, 0.005, 0.749, 0.041, 0.74, 0.033, 0.747, 0.008, 0.0], "LDA": [0.0, 0.004, 0.782, 0.034, 0.787, 0.014, 0.77, 0.004, -0.001], "HSE06": [0.0, 0.008, 0.882, 0.051, 0.857, 0.067, 0.895, 0.013, 0.001]}}, "in_r²SCAN+rVV10": {"clean_wall_energy_mJ_per_m2": -23, "single_domain": {"lattice_Å": {"a": 5.271, "b": 5.06, "c": 5.083}, "change_of_polarisation_as_the_wall_passes_by_Berry_phases_µC_per_cm2": 132.8}, "deep_in_A": {"Nb in place of Zr": {"distances_to_the_nearest_counter_ions_Å": [1.9, 2.03, 2.03, 2.07, 2.08, 2.2, 2.22, 3.3], "Bader_charge": 2.89}, "furthest_move_of_a_host_atom": "O, by 0.15 Å"}, "deep_in_B": {"Nb in place of Zr": {"distances_to_the_nearest_counter_ions_Å": [1.9, 2.03, 2.03, 2.07, 2.08, 2.2, 2.22, 3.3], "Bader_charge": 2.88}, "furthest_move_of_a_host_atom": "O, by 0.15 Å"}, "at_the_lowest_of_the_wall's_places": {"Nb in place of Zr": {"distances_to_the_nearest_counter_ions_Å": [1.9, 2.03, 2.03, 2.07, 2.08, 2.2, 2.22, 3.31], "Bader_charge": 2.89}, "furthest_move_of_a_host_atom": "O, by 0.15 Å"}}, "from_the_last_filled_level_to_the_first_empty_one_on_the_k-mesh_deep_in_A_deep_in_B_and_at_the_lowest_place_eV": {"about": "The charged sheet bends the bands across this cell, which can narrow these by 1 eV or more, and in a squat cell its images can widen them. So they're neither the crystal's gap nor a lone defect's level.", "r²SCAN+rVV10": [3.47, 3.47, 3.48], "HSE06": [4.54, 4.53, 4.55], "with_the_walls_and_no_defect": {"r²SCAN+rVV10": 4.53, "HSE06": 5.66}}, "structure_in_r²SCAN+rVV10": {"about": "The atoms within 3.9 Å of the defect at the lowest of the wall's places, in Å from it.", "atoms": ["Nb 0.000 0.000 0.000", "O 0.641 -0.827 -1.582", "O -1.242 -1.306 0.926", "O 1.221 0.981 1.287", "O -1.756 0.502 -0.976", "O 0.632 1.732 -0.960", "O 1.235 -1.556 0.938", "O -1.255 1.253 1.339", "O -1.862 -2.125 -1.718", "Zr 2.518 2.312 -0.028", "Zr -2.533 2.318 -0.002", "O 3.250 0.541 -1.015", "Zr -2.541 -0.305 2.368", "Zr 2.541 -0.319 2.373", "O 0.717 -0.860 3.337", "Zr 0.004 -2.626 2.365", "Zr -0.008 2.651 2.372", "Zr -2.542 -0.330 -2.709", "O 0.739 -3.513 -1.023", "Zr 2.562 -0.317 -2.721", "Zr -0.009 2.633 -2.718", "Zr -0.019 -2.672 -2.711"]}, "run_times": ["r²SCAN+rVV10 relaxation of the unit cell in our DFT code, with starts or steps proposed by the learned potential PET-MAD, and its Berry phases (12 atoms): 42 s on 8 vCPUs (AMD EPYC).", "r²SCAN+rVV10 relaxations and elastic bands of a clean wall in our DFT code, with starts or steps proposed by the learned potential PET-MAD and a rough term for long-range fields (84 atoms): 971 s on 16 vCPUs (AMD EPYC).", "r²SCAN+rVV10 single points in our DFT code, with a search for lower electronic states, 3 runs (84 to 168 atoms): 196 to 1,126 s each on 16 vCPUs (AMD EPYC).", "r²SCAN+rVV10 relaxations and elastic bands of the clean wall in the defect's cell, in our DFT code, with starts or steps proposed by the learned potential PET-MAD (168 atoms): 1,750 s on 16 vCPUs (AMD EPYC).", "r²SCAN+rVV10 relaxations of the defect with the wall at one place, in our DFT code, with starts or steps proposed by the learned potential PET-MAD, 6 runs (168 atoms): 160 to 707 s each on 16 vCPUs (AMD EPYC, Intel Xeon).", "r²SCAN+rVV10 relaxations in our DFT code, where the defect's forms at the wall's places differed, from each other's: 9 s on 16 vCPUs (Intel Xeon).", "a search by the learned potential PET-MAD for forms of the defect with one anion moved far, and r²SCAN+rVV10 relaxations in our DFT code of any low ones, 6 runs: 59 to 100 s each on 16 vCPUs (AMD EPYC, Intel Xeon).", "r²SCAN+rVV10 elastic bands of one step of the wall, in our DFT code, with starts or steps proposed by the learned potential PET-MAD, 3 runs (168 atoms): 1,142 to 3,148 s each on 16 vCPUs (AMD EPYC, Intel Xeon).", "r²SCAN relaxation of the unit cell in our DFT code, with starts or steps proposed by the learned potential PET-MAD, and its Berry phases (12 atoms): 49 s on 8 vCPUs (AMD EPYC).", "r²SCAN single points in our DFT code, with a search for lower electronic states, 2 runs (168 atoms): 416 to 864 s each on 16 vCPUs (AMD EPYC).", "PBEsol relaxation of the unit cell in our DFT code, with starts or steps proposed by the learned potential PET-MAD, and its Berry phases (12 atoms): 51 s on 8 vCPUs (AMD EPYC).", "PBEsol single points in our DFT code, with a search for lower electronic states, 2 runs (168 atoms): 216 to 239 s each on 16 vCPUs (Intel Xeon).", "LDA relaxation of the unit cell in our DFT code, with starts or steps proposed by the learned potential PET-MAD, and its Berry phases (12 atoms): 42 s on 8 vCPUs (AMD EPYC).", "LDA single points in our DFT code, with a search for lower electronic states, 2 runs (168 atoms): 222 to 267 s each on 16 vCPUs (AMD EPYC).", "HSE06 relaxation of the unit cell in our DFT code, with starts or steps proposed by the learned potential PET-MAD (12 atoms): 51 s on 8 vCPUs (AMD EPYC).", "HSE06 single points in our DFT code, with a search for lower electronic states, 2 runs (168 atoms): 2,705 to 12,679 s each on 16 vCPUs (AMD EPYC, Intel Xeon)."]}